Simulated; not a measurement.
{"formula": "Nb3Mo3B4", "space_group": "Amm2", "property": "Bader charges", "method": {"name": "r²SCAN, with Bader's analysis of the density", "program": "our DFT code", "known_error": "In our tests on over 100 crystals, our DFT code's and VASP's mean charges of an element differed by 0.01 e in the median, and by about 0.3 e at most, in perchlorates, where our DFT code's match a calculation with all the electrons."}, "notes": ["Sites are numbered by element in the order of the structure's list, and are given only where an element's atoms differ by 0.05 e or more.", "A Bader charge is not an oxidation state: in a salt it's usually smaller, and in an alloy it also counts how the atoms share the space.", "Our own script averages the atoms' charges, and gives any maximum of the density on a bond between two like atoms of a non-metal or metalloid to those atoms.", "Electrons between the atoms, as in an electride, count as an atom's unless the density has a maximum there."], "structure": {"cell": {"a": 3.255, "b": 8.629, "c": 8.546}, "sites": [["Nb", "2a", 0, 0, 0], ["Nb", "4d", 0, 0.1788, 0.3242], ["Mo", "2a", 0, 0, 0.6465], ["Mo", "4e", 0.5, 0.2488, 0.5743], ["B", "2b", 0.5, 0, 0.2139], ["B", "2b", 0.5, 0, 0.436], ["B", "4e", 0.5, 0.1079, 0.8207]], "relaxed_in": "r²SCAN", "starting_structure": "a calculated one from the Alexandria database"}, "values": {"mean_charges_e": {"Nb": 1.23, "Mo": 0.32, "B": -1.16}, "charges_of_unlike_sites_e": {"Mo1": 0.7, "Mo2": 0.13, "B1": -1.23, "B2": -1.13, "B3": -1.14}, "mean_basin_volumes_Å3": {"Nb": 12.2, "Mo": 14.3, "B": 10.2}}, "ground_state": {"method": "r²SCAN", "program": "our DFT code", "energy_above_hull_meV_per_atom": 8, "magnetic_order": "none"}, "run_times": {"this_property": ["Our DFT code, r²SCAN single point with Bader charges (10 atoms, 704 k-points): 37 s on 4 vCPUs (AMD EPYC)."]}}